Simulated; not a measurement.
{"formula": "PrTl3", "space_group": "Pm-3m", "property": "Bader charges", "method": {"name": "r²SCAN, with Bader's analysis of the density", "program": "our DFT code", "known_error": "In our tests on ten compounds of lanthanides with 4f in the core, our DFT code's charge on the lanthanide was 0.03 to 0.08 e higher than VASP's, and no other element's differed by more."}, "notes": ["A Bader charge is not an oxidation state: in a salt it's usually smaller, and in an alloy it also counts how the atoms share the space.", "Our own script averages the atoms' charges, and gives any maximum of the density on a bond between two like atoms of a non-metal or metalloid to those atoms.", "Electrons between the atoms, as in an electride, count as an atom's unless the density has a maximum there.", "The values leave out spin–orbit coupling.", "The remaining notes are on the crystal's structure and ground state.", "Pr is calculated as trivalent, with its 4f electrons held in the core, so their moment and levels are left out. Its PAW file is pslibrary's, regenerated with an added f projector that was set by agreement with VASP.", "The ground state's values with spin–orbit coupling are our DFT code's without it, plus the changes that VASP finds in r²SCAN, since our DFT code can't add it with our PAW files that hold 4f electrons in the core."], "caution": "The crystal's structure or ground state is in some doubt; see the notes after the results.", "structure": {"cell": {"a": 4.819}, "sites": [["Pr", "1a", 0, 0, 0], ["Tl", "3c", 0, 0.5, 0.5]], "relaxed_in": "r²SCAN", "starting_structure": "a measured one from the Crystallography Open Database"}, "values": {"mean_charges_e": {"Pr": 1.36, "Tl": -0.45}, "mean_basin_volumes_Å3": {"Pr": 23.0, "Tl": 29.6}}, "ground_state": {"method": "r²SCAN", "program": "our DFT code", "energy_above_hull_meV_per_atom": 0, "magnetic_order_without_4f_moments": "none"}, "notes_on_the_results": {"notes": ["The remaining notes are on the crystal's structure and ground state.", "Learned potentials relaxed some other structures of this formula and put them higher, and DFT didn't calculate them, so one may still be lower.", "Spin–orbit coupling takes the ground state's density of states at the Fermi level from 0.47 to 0.59 per eV per atom."]}, "run_times": {"this_property": ["Our DFT code, r²SCAN single point with Bader charges (4 atoms, 2,048 k-points): 10 s on 4 vCPUs (AMD EPYC)."]}}